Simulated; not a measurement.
{"formula": "Zr3Ti3SiAs2", "space_group": "P-62m", "property": "optical response and colour of a metal", "method": {"name": "r²SCAN", "program": "dft", "known_error": "In our tests on 21 metals, its reflectance near 633 nm missed the measured one by 4 percentage points in the median, but by 19 to 28 in copper, TiN and AuAl₂, and in an earlier test by 38 in VN."}, "notes": ["The spectrum is that of independent particles, without local fields or spin–orbit coupling. The free electrons' damping isn't calculated, but taken as 0.1 eV. The transitions between bands are smeared by 0.1 eV, and their lifetimes, which would smooth peaks and dips, are left out.", "A reflectance is a flat surface's at normal incidence, and the colour is that of its mirror reflection in daylight. They and ε are means over polarisations. The film is free-standing and has that mean ε, and the sunlight is AM1.5G. The sphere is far smaller than the wavelength, and a value for a range is a mean over photon energy. The dip is the lowest clear local minimum from 390 to 750 nm, and its place is only rough.", "The lowest plasmon is taken as the first energy at which ε₁ rises through zero with an ε₂ under 2, or under 5 if that zero is sharp. The strongest peak of energy loss can lie far higher. Over 8 eV ε₁ often grazes zero, so the plasmon can be many eV wide, and another zero could have counted. Its energy hasn't been tested against measurement."], "structure": {"cell": {"a": 6.959, "c": 3.779}, "sites": [["Zr", "3f", 0.4066, 0, 0], ["Ti", "3g", 0.7584, 0, 0.5], ["Si", "1a", 0, 0, 0], ["As", "2d", "1/3", "2/3", 0.5]], "relaxed_in": "r²SCAN", "starting_structure": "a guess, made by putting other elements into another crystal's structure, and relaxing or resizing it with learned potentials"}, "values": {"unscreened_plasma_energy_of_free_electrons_eV": 1.85, "polarisation_of_plasmon_and_onset": "none, as they are those of the mean ε", "lowest_plasmon_eV": 18.64, "interband_onset_eV": null, "reflectance_percent": {"450 nm": 36, "550 nm": 59, "633 nm": 64, "650 nm": 65}, "permittivity_at_633_nm": {"ε1": -7.4, "ε2": 25}, "dip_in_reflectance": {"wavelength_nm": 440, "reflectance_percent": 36}, "interband_ε2": {"0.5 eV": 37, "0.75 eV": 36, "1 eV": 35, "1.25 eV": 33, "1.5 eV": 41, "2 eV": 24, "3 eV": 10, "5 eV": 10}, "plasmonic_quality_−ε1/ε2_at_633_nm": 0.29, "colour_CIELAB": {"L*": 81, "a*": -1, "b*": 21, "C*": 21}, "sunlight_absorbed_by_an_opaque_piece_percent": 43, "daylight_through_a_10_nm_film_percent": 27, "width_of_hyperbolic_range_eV": 0.0, "absorption_of_a_small_sphere_in_water_um2_per_um3": {"400 to 700 nm": 18, "700 to 1350 nm": 3.1}, "mean_interband_ε2_from_800_to_2500_nm": 36}, "ground_state": {"method": "r²SCAN", "program": "dft", "energy_above_hull_meV_per_atom": 0, "magnetic_order": "none"}, "notes_on_the_results": {"notes": ["The free electrons' plasma energy is 1.85 eV (1.9 across c and 1.8 along c). The mean ε₁ first rises through zero at 0.18 eV, but with an ε₂ of 96 that is too damped to count as a plasmon. The lowest zero that is sharp, or has little loss, is the plasmon at 18.64 eV.", "Up to 8 eV, the mean ε₂ of the transitions between bands has local peaks of 44 at 1.6 eV, 14 at 3.5 eV, 15 at 4.2 eV and 10 at 6.5 eV. It is already over 1 at 0.3 eV, the lowest energy that is looked at, so no onset is given. A clear window, in which it stays under 1 just above the plasmon, is looked for only where the plasmon lies under 5 eV.", "At 633 nm, depending on the polarisation, it reflects 66% across c and 62% along c, a contrast of 4 points.", "Between 0.5 and 5 eV, a small sphere of it in water absorbs with its most prominent peak at 2.60 eV, where its cross-section for each volume is 27 μm² per μm³ and ε is −0.91 + 8.5i for the polarisation that absorbs most. By 5 eV that cross-section has risen further, to 49. The sphere's plasmon needs ε₁ near −3.5 and a small ε₂.", "From 4.22 eV to 4.91 eV, ε₁ is negative for one polarisation and positive for another, and that is the widest of several such stretches. But to count as hyperbolic it has to be larger in size than ε₂ in both, and no such range is 0.05 eV wide. Within that stretch it comes nearest at 4.34 eV, where ε is −3.6 + 12i across c and 3.1 + 10i along c."]}, "run_times": {"this_property": ["r²SCAN single point with independent-particle optics (9 atoms, 588 k-points, 77 empty bands): 29 min on 4 vCPUs (AMD EPYC)."]}}